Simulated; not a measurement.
{"formula": "Li4SrN2", "space_group": "I4_1/amd", "property": "refractive index and optical absorption", "method": {"name": "r²SCAN by independent particles, moved to HSE06's gap, without excitons, local fields, phonons or spin–orbit coupling", "program": "dft", "known_error": "In our tests on 54 crystals with direct gaps over 1.2 eV, it missed the refractive index measured below the gap by 3% on average, while Abbe numbers were about a quarter too high, and absorption near the edge was often only half the measured."}, "notes": ["The onsets share the error of HSE06's gap. In our tests on 150 semiconductors to which it gave 1 to 4 eV, HSE06 missed the measured gap by 0.3 eV on average, and was up to about 1 eV too narrow in ionic ones.", "The remaining notes are on the crystal's structure and ground state.", "The gap in r²SCAN is typically 20 to 30% too narrow, by our tests."], "caution": "Some of these results are doubtful; see the notes after them.", "structure": {"origin_choice": 2, "cell": {"a": 3.797, "c": 26.859}, "sites": [["Li", "8e", 0, 0.25, 0.3029], ["Li", "8e", 0, 0.25, 0.7711], ["Sr", "4a", 0, 0.75, 0.125], ["N", "8e", 0, 0.25, 0.0567]], "relaxed_in": "r²SCAN", "starting_structure": "a calculated one from the Materials Project"}, "values": {"refractive_index_at_long_wavelengths": 2.29, "electronic_permittivity": 5.23, "refractive_index_at_589_nm": 2.68, "refractive_index_at_589_nm_by_polarisation": {"across c": 2.57, "along c": 2.88}, "birefringence_at_long_wavelengths": 0.077, "birefringence_at_589_nm": 0.31, "abbe_number": null, "onset_of_direct_absorption_at_1_per_μm_eV": 2.1, "onset_above_band_gap_eV": 0.27, "onset_of_direct_absorption_at_10_per_μm_eV": 2.75, "direct_absorption_at_589_nm_per_μm": 1.0, "efficiency_of_an_ideal_solar_cell_0.5_μm_thick_by_direct_absorption_percent": 17.1}, "ground_state": {"method": "r²SCAN", "program": "dft", "energy_above_hull_meV_per_atom": 0, "magnetic_order": "none"}, "notes_on_the_results": {"notes": ["Every transition is moved up by 0.49 eV, which makes the least direct gap 2.07 eV, as in HSE06. The band gap in HSE06 is 1.83 eV, and without phonons nothing is absorbed between the two.", "The transition across r²SCAN's least direct gap, at Γ, is allowed: its Kane energy 2|p|²/m is 2.65 eV, as a mean over polarisations (1.2 across c and 5.6 along c). That is summed over the 3 transitions within about 0.03 eV of the lowest.", "The polarisations' onsets lie close together: their spread, from where one reaches 1 per μm to where all do, is 0.05 eV.", "Up to 9 eV, the mean ε₂, smoothed, has peaks of 9.2 at 4.5 eV, 3.1 at 6.7 eV and 2.9 at 8.6 eV.", "Light of 589 nm lies above the direct gap, so the index there is the real part of a complex one, which we haven't tested and which can change fast with the wavelength. The mean index rises by 0.2552 from 656 to 486 nm, for an Abbe number of 6.6, which doesn't count, since the crystal absorbs at or near those wavelengths.", "Sunlight (AM1.5G) offers 18.8 mA/cm² above the band gap of 1.83 eV, of which a film 500 nm thick on a mirror, with no reflection at its front, absorbs 12.2 by direct transitions. With only the radiative loss of a perfect absorber with that gap, a film's efficiency would be 17.1%."]}, "run_times": {"this_property": ["HSE06 single point with band energies (14 atoms, 81 k-points, bands at 4 k-points): 15 s on 16 vCPUs (AMD EPYC).", "r²SCAN single point with independent-particle optics, 2 runs (14 atoms, 128 k-points): 8 s (1 k-point for the optics, 31 empty bands) and 96 s (53 empty bands) on 4 vCPUs (AMD EPYC).", "Together these used 11 vCPU-minutes."]}}